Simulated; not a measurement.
{"formula": "Sb2S3", "space_group": "Pnma", "property": "the electronic permittivity and Born charges in a chosen functional, on the same structure", "method": {"name": "the electrons' response, starting from the crystal as relaxed in r²SCAN+rVV10", "program": "our DFT code", "settings": {"functional": "hse06"}, "as_run": ["Our DFT code calculated the response to a field by perturbation theory in HSE06, on the structure from r²SCAN+rVV10."], "in_general": "Perturbation theory in the chosen functional, with no U, gives the electrons' response to a uniform field, with local fields and exchange and correlation. The structure and magnetic order stay the ground state's, so a difference between functionals is the electrons' alone. Against about 20 crystals' measurements, the mean permittivity in PBEsol was typically 10% high, in r²SCAN 4% high and in HSE06 2% off, more at narrow gaps. Our DFT code, or in a repeat VASP, gives the permittivity and the Born charges, and our own scripts impose the crystal's symmetry and the charges' sum rule, and take square roots for the indices."}, "notes": ["Our DFT code calculated the response to a field by perturbation theory in HSE06, on the structure from r²SCAN+rVV10."], "caution": "Some of these results are doubtful; see the notes after them.", "structure": {"cell": {"a": 11.479, "b": 3.842, "c": 11.214}, "sites": [["Sb", "4c", 0.0289, 0.25, 0.1732], ["Sb", "4c", 0.3526, 0.25, 0.965], ["S", "4c", 0.0496, 0.25, 0.6223], ["S", "4c", 0.2046, 0.25, 0.3091], ["S", "4c", 0.376, 0.25, 0.5608]], "relaxed_in": "r²SCAN+rVV10", "starting_structure": "a measured one from the Crystallography Open Database"}, "values": {"electronic_permittivity_in_HSE06": null, "refractive_index_in_HSE06": null, "birefringence_in_HSE06": null}, "notes_on_the_results": {"notes": ["This tool's values are printed only as calculated, and are too unsure to count as results. The response to a field didn't converge with the k-points of our usual mesh, and a run on a finer one gave no result.", "Electronic permittivity ε∞, with the ions held: 6.86 along a, 11.86 along b and 10.36 along c, with a mean of 9.69. Well below the gap and above the vibrations, the mean gives a refractive index of 3.114, and the birefringence is 0.825.", "Born charges in e, as means over directions: Sb1 +4.38 (principal values +1.84, +5.13 and +6.17), Sb2 +4.61 (principal values +2.61, +4.24 and +6.97), S1 −3.13 (principal values −3.96, −3.87 and −1.58), S2 −2.81 (principal values −3.79, −3.46 and −1.18), S3 −3.05 (principal values −4.36, −3.47 and −1.32)."]}, "run_times": {"this_calculation": ["Our DFT code, HSE06 single point (20 atoms, 12 k-points): 86 s on 16 vCPUs (Intel Xeon).", "Our DFT code, HSE06 DFPT permittivity and Born charges with their ground state (20 atoms, 12 k-points): 16 min on 32 vCPUs (AMD EPYC).", "Our DFT code, r²SCAN DFPT permittivity and Born charges with their ground state, 2 runs (20 atoms): 3.7 min (12 k-points) and 21 min (32 k-points, 160-point k-mesh for the field's response in a reduced basis) on 16 vCPUs (Intel Xeon).", "Our DFT code, HSE06 DFPT permittivity and Born charges with their ground state, unfinished (20 atoms, 48 k-points): 10 h on 32 vCPUs (AMD EPYC).", "Together these used 336 vCPU-hours."]}}